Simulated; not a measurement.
{"formula": "Ba2Sr3Ag4", "space_group": "P2_1/c", "property": "relaxed structure and formation energy", "method": {"name": "r²SCAN", "program": "dft", "known_error": "On alloys and other crystals with few anions or none in our tests, it missed measured formation enthalpies by 0.05 eV per atom and volumes by 1.5% on average. Its competing phases and elements may have used any of our builds. Put on one zero, their energies agreed within 0.13 meV per atom in nine of ten, but about one magnetic run in fifty ended in another state."}, "notes": ["A learned potential took the relaxation's first steps, and DFT finished it. No distortion of lower symmetry was looked for, except any that an order of spins or orbitals brings, so the crystal may be unstable against one.", "The hull is built from a list of measured and predicted phases of these elements, in the same method. Most of those were relaxed by a learned potential and then loosely by DFT, which in a few left the potential's cell as it was.", "In our tests the cohesive energies of 22 transition metals missed by 0.4 eV per atom on average, and a compound carries its elements' errors in proportion.", "The states at the Fermi level are averaged over about 0.1 eV.", "A label such as Sr1 counts that element's sites, in the structure's order.", "The formation energy is relative to bcc Ba, fcc Sr (ferromagnetic in r²SCAN, unlike the real metal; the moments lower that metal by about 8 meV per Sr atom) and fcc Ag.", "Our list of phases has no other structure of this formula, so none was compared."], "structure": {"cell": {"a": 8.76, "b": 8.764, "c": 8.733, "beta": 107.37}, "sites": [["Ba", "4e", 0.3004, 0.1768, 0.4163], ["Sr", "2a", 0, 0, 0], ["Sr", "4e", 0.2569, 0.6732, 0.2482], ["Ag", "4e", 0.001, 0.1169, 0.6171], ["Ag", "4e", 0.4158, 0.532, 0.6162]], "relaxed_in": "r²SCAN", "before_relaxation": {"source": "a calculated one from the Alexandria database", "space_group": "P2_1/c", "cell": {"a": 8.841, "b": 8.828, "c": 8.747, "beta": 107.99}, "sites": [["Ba", "4e", 0.3025, 0.1759, 0.4219], ["Sr", "2a", 0, 0, 0], ["Sr", "4e", 0.2559, 0.672, 0.2494], ["Ag", "4e", 0.0017, 0.1193, 0.6204], ["Ag", "4e", 0.4164, 0.5338, 0.6213]]}}, "values": {"formation_energy_eV_per_atom": -0.25, "energy_above_hull_meV_per_atom": 4, "cohesive_energy_eV_per_atom": 2.58, "band_gap_eV": 0.0, "states_at_fermi_level_per_eV_per_atom": 0.64, "unenhanced_sommerfeld_coefficient_mJ_per_K2_per_mol_of_atoms": 1.51, "density_g_per_cm3": 5.03, "volume_Å3_per_atom": 35.55, "magnetic_order": "none", "dimensions_of_bonding": 3, "is_polar": false, "nearest_neighbours_Å": {"Ag–Ag": 2.89, "Sr–Ag": 3.29, "Ba–Ag": 3.56}, "neighbours": {"Ba": "7 Ag (6 at 3.56 to 3.64 and 1 at 4.29 Å), 8 Sr at 4.08 to 4.66 Å and 3 Ba (2 at 4.55 and 1 at 4.57 Å)", "Sr1": "6 Ag (2 at 3.49, 2 at 3.50 and 2 at 3.51 Å), 4 Sr (2 at 3.88 and 2 at 3.89 Å) and 4 Ba (2 at 4.08 and 2 at 4.10 Å)", "Sr2": "6 Ag at 3.29 to 3.38 Å, 2 Sr at 3.88 and 3.89 Å and 2 Ba at 4.31 Å", "Ag1": "1 Ag at 2.89 Å, 5 Sr at 3.35 to 3.51 Å and 3 Ba (1 at 3.59, 1 at 3.60 and 1 at 3.64 Å)", "Ag2": "1 Ag at 2.90 Å, 4 Sr at 3.29 to 3.49 Å and 4 Ba (3 at 3.56 to 3.63 and 1 at 4.29 Å)"}, "lowest_mixture_of_other_formulas": [{"formula": "SrAg", "space_group": "Pnma", "share_of_atoms": 0.637, "formation_energy_eV_per_atom": -0.289, "structure_is_from": "the Materials Project"}, {"formula": "BaAg", "space_group": "Pnma", "share_of_atoms": 0.252, "formation_energy_eV_per_atom": -0.267, "structure_is_from": "the Materials Project"}, {"formula": "Ba13Sr2", "space_group": "P-1", "share_of_atoms": 0.111, "formation_energy_eV_per_atom": -0.022, "structure_is_from": "Alexandria"}], "energy_above_that_mixture_meV_per_atom": 4}, "notes_on_the_results": {"notes": ["The relaxed crystal is itself among the listed phases, one from Alexandria.", "No lower state came from starting with parallel spins."]}, "run_times": {"relaxation_and_ground_state": ["The learned potential PET-MAD, first guess at the structure, which DFT may not use (18 atoms): 10 s on 4 vCPUs (Intel Xeon).", "r²SCAN single point (18 atoms, 16 k-points, spin-polarised): 80 s on 4 vCPUs (Intel Xeon).", "r²SCAN single point, 3 runs (18 atoms, 48 k-points, light settings): from 8 s to 34 s (spin-polarised) on 16 vCPUs (Intel Xeon), summing to 70 s.", "r²SCAN relaxation, 3 runs (18 atoms): from 24 s (72 k-points, 5 steps) to 36 s (144 k-points, 2 steps) on 16 vCPUs, summing to 85 s.", "r²SCAN single point with band energies (18 atoms, 72 k-points, bands at 106 k-points): 61 s on 16 vCPUs (Intel Xeon).", "Together these used 64 vCPU-minutes."]}}